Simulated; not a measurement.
{"formula": "La2SiO4Se", "space_group": "Pbcm", "property": "orbital make-up of the electronic states", "method": {"name": "r²SCAN, with Löwdin's projections of the states", "program": "our DFT code", "known_error": "In our tests on 61 crystals, our DFT code and VASP agreed within 0.05 eV on a centre and 1 point on a share nine times in ten, but another choice of orbitals often changes a share by 10 to 60% of itself, and typically moves a centre by 0.1 eV, or by 0.3 for an early metal's d and 0.7 for a metal's p."}, "notes": ["Our DFT code projects the states on free atoms' orbitals, made orthogonal by Löwdin's method, and our own script averages over energy, so counts and shares are approximate.", "A shell's centre is the mean energy of the middle 80% of its filled states, over all its element's atoms, and its marks are the means around their 10% and 90% points. Its count includes its share of the bonds, so a formally empty shell has one too.", "What a shell has below the lowest energy that is counted, as in the 2s bands of N, O and F, is left out, so its count can be short.", "Energies are from the valence-band top, and states are counted down to −12 eV. A shell may have gaps between its marks, so its centre is a mean and needn't be a level. Weight in a distant band can pull a mark far out, and the centre too.", "The shares of the highest filled and the lowest empty state are means over any states that are degenerate with them. Those within 0.3 eV can differ, since a flatter band nearby can outweigh that state.", "The rest of the states lies in shells that aren't named, such as most elements' outer s, or in no orbital, as between the atoms. Most metals' empty p shells aren't projected on, so their neighbours' counts and shares take in part of that weight.", "The d shell of La is wide enough to take in part of the neighbours' states, so its weight in the filled states can be too high.", "The f shell of La is empty in the free atom, so its count is mixed in from other states, and its weight in the filled states depends much on the projection.", "r²SCAN puts the empty f levels of La too low, so their share of the lowest empty states can be too high.", "These states are calculated without spin–orbit coupling, which would split Se 4p.", "The remaining notes are on the crystal's structure and ground state.", "The gap in r²SCAN is typically 20 to 30% too narrow, by our tests."], "structure": {"cell": {"a": 6.303, "b": 7.346, "c": 11.221}, "sites": [["La", "4c", 0.1067, 0.25, 0], ["La", "4d", 0.3754, 0.5381, 0.25], ["Si", "4c", 0.6114, 0.25, 0], ["O", "8e", 0.2341, 0.5789, 0.0325], ["O", "8e", 0.4529, 0.2313, 0.6154], ["Se", "4d", 0.0803, 0.8989, 0.25]], "relaxed_in": "r²SCAN", "starting_structure": "a calculated one from the Materials Project"}, "values": {"filled_shells": {"La 5d": {"electrons_per_atom": 1.2, "centre_eV": -4.1, "lower_mark_eV": -8.0, "upper_mark_eV": -1.2}, "La 4f": {"electrons_per_atom": 0.2, "centre_eV": -3.22, "lower_mark_eV": -6.3, "upper_mark_eV": -0.9}, "Si 3p": {"electrons_per_atom": 0.8, "centre_eV": -6.13, "lower_mark_eV": -6.6, "upper_mark_eV": -5.0}, "O 2p": {"electrons_per_atom": 4.9, "centre_eV": -4.52, "lower_mark_eV": -6.8, "upper_mark_eV": -3.1}, "Se 4p": {"electrons_per_atom": 4.7, "centre_eV": -1.3, "lower_mark_eV": -2.4, "upper_mark_eV": -0.5}}, "shares_within_0.3_eV_of_the_valence_band_top_percent": {"Se 4p": 84, "La 5d": 8, "La 4f": 3, "O 2p": 3, "the rest": 2}, "shares_within_0.3_eV_of_the_conduction_band_bottom_percent": {"La 4f": 85, "La 5d": 12, "O 2p": 1, "the rest": 2}, "shares_of_the_highest_filled_state_percent": {"Se 4p": 87, "La 5d": 6, "La 4f": 3, "O 2p": 2, "the rest": 2}, "shares_of_the_lowest_empty_state_percent": {"La 4f": 67, "La 5d": 28, "O 2p": 1, "the rest": 3}}, "ground_state": {"method": "r²SCAN", "program": "our DFT code", "energy_above_hull_meV_per_atom": 0, "magnetic_order": "none"}, "run_times": {"this_property": ["Our DFT code, r²SCAN single point with density of states (32 atoms, 48 k-points, 360-point k-mesh for the density of states): 56 s on 16 vCPUs (AMD EPYC)."]}}